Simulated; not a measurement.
{"formula": "SrRh3Al2", "space_group": "P6/mmm", "property": "Bader charges", "method": {"name": "r²SCAN, with Bader's analysis of the density", "program": "our DFT code", "known_error": "In our tests on over 100 crystals, our DFT code's and VASP's mean charges of an element differed by 0.01 e in the median, and by about 0.3 e at most, in perchlorates, where our DFT code's match a calculation with all the electrons."}, "notes": ["A Bader charge is not an oxidation state: in a salt it's usually smaller, and in an alloy it also counts how the atoms share the space.", "Our own script averages the atoms' charges, and gives any maximum of the density on a bond between two like atoms of a non-metal or metalloid to those atoms.", "Electrons between the atoms, as in an electride, count as an atom's unless the density has a maximum there."], "structure": {"cell": {"a": 5.734, "c": 3.708}, "sites": [["Sr", "1a", 0, 0, 0], ["Rh", "3g", 0.5, 0, 0.5], ["Al", "2c", "1/3", "2/3", 0]], "relaxed_in": "r²SCAN", "starting_structure": "a calculated one from the Alexandria database"}, "values": {"mean_charges_e": {"Sr": 1.38, "Rh": -1.65, "Al": 1.79}, "mean_basin_volumes_Å3": {"Sr": 17.9, "Rh": 24.5, "Al": 7.0}}, "ground_state": {"method": "r²SCAN", "program": "our DFT code", "energy_above_hull_meV_per_atom": 84, "magnetic_order": "none"}, "run_times": {"this_property": ["Our DFT code, r²SCAN single point with Bader charges (6 atoms, 1,053 k-points): 28 s on 4 vCPUs (AMD EPYC)."]}}